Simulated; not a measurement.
{"formula": "BaGeTeO6", "space_group": "P-6c2", "property": "point defect", "of": {"defect": "O vacancy"}, "method": {"name": "HSE06 supercell at one k-point, with the atoms held where r²SCAN left them after a search in PBEsol, and corrected for its size", "program": "VASP 6.6.1, with our DFT code for the band gap and the permittivities, and pydefect 0.10.1 for the correction", "known_error": "Seven anion vacancies' levels were 0.5 eV from measured ones on average."}, "notes": ["Charges from +2 to 0 were calculated, in a supercell of 72 atoms whose images lie 10.2 Å apart. There, at one mean-value k-point, away from Γ, VASP relaxed six defect structures with PBEsol, and then, with r²SCAN, the best at each charge that the defect held. A relaxation stops, often at its first step in the second functional, once it is predicted to gain under 4 meV more in the first or 8 meV in the second, and that gain is counted. One that runs out of steps may have up to 50 meV left. The size correction (after Kumagai and Oba) uses a static permittivity of 7.7 to 9.7 by axis.", "VASP then ran HSE06 on three of the defect's structures and on the perfect cell, with the atoms held. Those are the states that were stable in r²SCAN or might become so, and the hybrid hasn't tested any other charge. The valence-band top is the perfect cell's highest level, moved by r²SCAN's step from its k-point to the true top, and the gap of 4.9 eV is HSE06's by our DFT code. These values leave out spin–orbit coupling, which hardly changes the ground state's gap.", "The remaining notes are on the crystal's structure and ground state.", "The gap in r²SCAN is typically 20 to 30% too narrow, by our tests."], "caution": "Some of these results are doubtful; see the notes after them.", "values": {"host_band_gap_eV": 4.95, "stable_charges": [2, 1, 0], "further_charges_may_be_stable": true, "transition_levels": [{"charges": "+2/+1", "above_valence_band_eV": 2.24, "below_conduction_band_eV": 2.71}, {"charges": "+1/0", "above_valence_band_eV": 2.32, "below_conduction_band_eV": 2.63}]}, "structure": {"cell": {"a": 5.109, "c": 11.669}, "sites": [["Ba", "2b", 0, 0, 0.25], ["Ge", "2c", "1/3", "2/3", 0], ["Te", "2e", "2/3", "1/3", 0], ["O", "12l", 0.0039, 0.3885, 0.093]], "relaxed_in": "r²SCAN", "starting_structure": "a calculated one from the Open Quantum Materials Database"}, "ground_state": {"method": "r²SCAN", "program": "our DFT code", "energy_above_hull_meV_per_atom": 0, "magnetic_order": "none"}, "notes_on_the_results": {"notes": ["As the Fermi level rises through the gap, the defect's charge goes from +2 to +1, then 0. (+2/+1) lies 2.24 eV above the valence-band top and 2.71 eV below the conduction-band bottom. (+1/0) lies 2.32 eV above the valence-band top and 2.63 eV below the conduction-band bottom. No negative state was found to be stable in the gap.", "Counting from the valence-band top, the study from r²SCAN's energies, in the same gap, has (+2/+1) at 2.16 eV; (+1/0) at 2.33 eV.", "At a charge of +2, its nearest Ge (at first 1.91 Å away) moves about 0.3 Å outwards, and its nearest Te (at first 1.93 Å away) moves about 0.3 Å outwards. At a charge of +1, with one unpaired electron and 92% of the atoms' spin on four O and one Te, its nearest Ge (at first 1.91 Å away) moves about 0.35 Å outwards, and its nearest Te (at first 1.93 Å away) moves by under 0.05 Å on average. At a charge of 0, its nearest Ge (at first 1.91 Å away) moves about 0.4 Å outwards, and its nearest Te (at first 1.93 Å away) moves about 0.25 Å inwards.", "No run was made at a negative charge, since the search stops where PBEsol shows no level of the defect's own for more electrons, so such a state isn't ruled out.", "The charge +1 is stable by only 0.04 eV, which is within this method's error, so it may not be stable at all. HSE06 often makes so wide a gap too narrow, by a few tenths of an eV or, in the widest, by over 2 eV, so levels may lie further from one edge or both than is given, and one just inside the true gap may be missed."]}, "run_times": {"this_property": ["Our DFT code, r²SCAN single point (18 atoms, 50 k-points): 15 s on 4 vCPUs (AMD EPYC).", "Our DFT code, HSE06 single point with band energies (18 atoms, 32 k-points, bands at 1 k-point): 45 s on 16 vCPUs (AMD EPYC).", "Our DFT code, r²SCAN single point with band energies (18 atoms, 108 k-points, bands at 4 k-points): 20 s on 4 vCPUs (AMD EPYC).", "Our DFT code, r²SCAN DFPT Γ-point phonons, permittivity and Born charges with their ground state (18 atoms, 50 k-points, further k-points of its own for the field's response): 74 s on 16 vCPUs (Intel Xeon).", "pydefect, finite-size charge corrections, 8 runs: 2 s each on 4 vCPUs, summing to 16 s.", "Its runs, timed or not, include those on the perfect crystal, and the semilocal search for the defect's structures."]}}